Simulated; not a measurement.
{"formula": "LaScO3", "space_group": "Pnma", "property": "relaxed structure and ground state", "method": {"name": "PBE0", "program": "dft", "in_general": "The crystal is relaxed with density functional theory in a plane-wave PAW code, using PBE0, a hybrid functional with a quarter of exact exchange, with spin. DFT starts from a learned potential's guess (PET-MAD or PET-OMat) where that lies near the starting structure, and from the starting structure too where the guess goes far. A few collinear magnetic orders are tried wherever a moment survives, and the relaxation keeps the starting symmetry unless such an order lowers it. All this is at 0 K, for perfectly ordered crystals, without zero-point energy, spin–orbit coupling, a Hubbard U or long-range dispersion forces. Here r²SCAN relaxes each crystal first and searches its magnetic orders. PBE0 then relaxes it again on a coarser k-mesh, and its energy is corrected to the usual mesh by the change that r²SCAN shows between the two. In HSE06, where we tested it, that leaves an error of about 2 meV per atom in an insulator, and up to 20 in a metal. Where both functionals give a crystal no moments and a gap of over 0.15 eV, and r²SCAN shows that the coarser mesh displaces its structure, that is corrected in the same way."}, "values": {"volume_Å3_per_atom": 13.25, "density_g_per_cm3": 5.81, "formation_energy_eV_per_atom": -3.706, "band_gap_eV": 6.63, "least_direct_gap_eV": 6.63, "magnetic_order": "none"}, "structure": {"cell": {"a": 5.79, "b": 8.085, "c": 5.661}, "sites": [["La", "4c", 0.045, 0.25, 0.4883], ["Sc", "4a", 0, 0, 0], ["O", "4c", 0.4661, 0.25, 0.5994], ["O", "8d", 0.2043, 0.553, 0.7044]], "relaxed_in": "PBE0", "starting_structure": "a measured one from the Crystallography Open Database", "before_relaxation": {"space_group": "Pnma", "cell": {"a": 5.791, "b": 8.095, "c": 5.68}, "sites": [["La", "4c", 0.0428, 0.25, 0.49], ["Sc", "4a", 0, 0, 0], ["O", "4c", 0.4723, 0.25, 0.5968], ["O", "8d", 0.2042, 0.5521, 0.7073]]}}, "measured": ["Measured at an unlisted temperature: a = 5.791 Å, b = 8.095 Å and c = 5.680 Å (Liferovich and Mitchell, Journal of Solid State Chemistry 177, 2188, 2004; COD 1532823). The relaxed volume is 0.5% smaller. In the measured cell, the relaxed fractional coordinates put every atom within 0.04 Å of its measured place."], "notes_on_the_results": {"notes": ["Relaxed LaScO₃: space group Pnma, 20 atoms in the primitive cell, 13.25 Å³ per atom, 5.81 g/cm³", "Neighbours: La has 8 O at 2.38 to 2.89 Å [2 more O at 3.36 to 3.41 Å]. Sc has 6 O (2 at 2.09 and 4 at 2.11 Å) [ScO₆ octahedron]. O1 has 2 Sc at 2.11 Å (147° apart) and 2 La at 2.38 and 2.52 Å. O2 has 2 Sc at 2.09 and 2.11 Å (149° apart) and 3 La (1 at 2.41, 1 at 2.69 and 1 at 2.89 Å). The shortest La–Sc distance is 3.32 Å and La–La 3.96 Å.", "Formation energy: −3.706 eV per atom, from double hcp La (space group P6_3/mmc), hcp Sc (space group P6_3/mmc, ferromagnetic in the lowest state that our search found in PBE0, unlike the real metal) and O₂ molecules.", "Magnetism: no moments.", "r²SCAN had relaxed the crystal to 13.32 Å³ per atom.", "Band gap (PBE0): 6.63 eV, direct, at Γ. On this structure r²SCAN's gap is 4.52 eV, and direct."]}, "run_times": {"this_calculation": ["r²SCAN single point, 4 runs (20 atoms): from 7 s (18 k-points) to 15 s (150 k-points) on 4 vCPUs (AMD EPYC), summing to 48 s.", "r²SCAN relaxation (20 atoms, 36 k-points, 5 steps): 15 s on 4 vCPUs (AMD EPYC).", "PBE0 relaxation (20 atoms, 18 k-points, 5 steps): 42 s on 16 vCPUs (AMD EPYC).", "r²SCAN single point with band energies (20 atoms, 36 k-points, bands at 72 k-points): 13 s on 16 vCPUs (AMD EPYC).", "r²SCAN single point with band energies, 2 runs (20 atoms, 36 k-points): 13 s (bands at 19 k-points) and 15 s (bands at 15 k-points) on 4 vCPUs (AMD EPYC).", "PBE0 single point with band energies (20 atoms, 24 k-points, bands at 3 k-points): 54 s on 16 vCPUs (Intel Xeon).", "Together these used 35 vCPU-minutes."]}}